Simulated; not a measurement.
{"formula": "Dy2OS2", "space_group": "Pnma", "property": "point defect", "of": {"defect": "Sm on Dy's site", "site": ["Dy", "4c", 0.0408, 0.25, 0.2054]}, "method": {"name": "r²SCAN supercell at one k-point, searched from several starting structures in PBEsol, corrected for its size, and set against HSE06's band edges, with the 4f electrons of Sm held in the core, as many as Sm³⁺ has", "program": "VASP 6.6.1, with our DFT code for the band edges and the permittivity, and pydefect 0.10.1 for the correction", "known_error": "This sort of defect wasn't checked systematically, but donors' levels deeper than 0.1 eV were 0.4 eV from measured ones on average, and anion vacancies' 0.6 eV; any level at which the 4f shell of Sm gains or loses an electron is missing, and so is any charge that needs one, and localised holes were up to 0.8 eV too deep; formation energies were 0.5 eV off for Schottky and Frenkel pairs, nearly all in halides, and a like calculation of neutral oxygen vacancies was 0.8 eV off."}, "notes": ["Aligned by the mean electrostatic potential, HSE06's valence-band top lies 0.41 eV below r²SCAN's, and its conduction-band bottom 0.14 eV above r²SCAN's, whose gap is 2.58 eV with the supercell's settings. The 4f electrons of Dy are held in the core, so any band edge, level or trapping that they would bring is left out. Unless it is said below, a deep level stays put while those edges move, so its depth changes by that edge's shift.", "The 4f electrons of Sm are held in the core, so any band edge, level or trapping that they would bring is left out.", "O₂ is taken as no richer than at 1000 K and 1 bar, and all else is at 0 K.", "The remaining notes are on the crystal's structure and ground state.", "Dy is calculated as trivalent, with its 4f electrons held in the core, so their moment and levels are left out. Its PAW file is pslibrary's, regenerated with an added f projector that was set by agreement with VASP.", "The gap in r²SCAN is usually too narrow, but the 4f levels that are left out, above all Pr's and Tb's, can really lie inside a wide gap, and make the real one narrower still."], "caution": "Some of these results are doubtful; see the notes after them.", "structure": {"cell": {"a": 15.536, "b": 3.796, "c": 6.727}, "sites": [["Dy", "4c", 0.0408, 0.25, 0.2054], ["Dy", "4c", 0.1645, 0.25, 0.7557], ["O", "4c", 0.0307, 0.25, 0.8689], ["S", "4c", 0.3187, 0.25, 0.5454], ["S", "4c", 0.4004, 0.25, 0.0133]], "relaxed_in": "r²SCAN", "starting_structure": "a measured one from the Crystallography Open Database"}, "values": {"host_band_gap_eV": 3.13, "stable_charges": [1, 0], "transition_levels": [{"charges": "+1/0", "above_valence_band_eV": 0.1, "below_conduction_band_eV": 3.03}], "formation_energy_with_fermi_level_at_valence_band_top_eV": {"+1": 0.04, "0": 0.14}, "formation_energy_with_fermi_level_in_mid_gap_eV": 0.14, "growth_for_these_energies": {"favours_the_defect": "most", "chemical_potentials_from_elements_at_0_K_eV": {"Sm": -2.85, "Dy": -2.81}, "in_equilibrium_with": ["the phases into which the crystal would decompose, in its place", "solid Dy₂S₃ (structure by analogy)", "solid SmDy₃S₆ (structure by analogy)"]}, "unpaired_electrons_outside_4f_shells": {"+1": 1, "0": 0}}, "ground_state": {"method": "r²SCAN", "program": "our DFT code", "energy_above_hull_meV_per_atom": 12, "magnetic_order_without_4f_moments": "none"}, "notes_on_the_results": {"notes": ["Charges from +2 to −2 were calculated, in a supercell of 80 atoms whose images lie 10.1 Å apart. There, at one mean-value k-point, away from Γ, VASP relaxed 17 defect structures with PBEsol, and then, with r²SCAN, the best at each charge that the defect held. A relaxation stops, often at its first step in the second functional, once it is predicted to gain under 4 meV more in the first or 8 meV in the second, and that gain is counted. One that runs out of steps may have up to 50 meV left. The size correction (after Kumagai and Oba) uses a static permittivity of 15.3 to 18.1 by axis. Of two sites it is on the one that is lowest at a charge of 0, by 0.13 eV in PBEsol. Its other charges were started only there, and on another site its levels may differ.", "At the level (+1/0) the hole is localised on a pair of S that were 3.42 Å apart. Its energy is taken from the orbital that it empties, in the distorted cell with that orbital filled, since r²SCAN would spread it out, and moves with the valence-band top from r²SCAN to HSE06. In our tests holes that spread this far over their neighbours came out 0.2 to 0.3 eV too deep in a cell of the usual size.", "At a charge of 0, it has 3 O at 2.33 Å and 5 S at 2.93 to 3.08 Å, where Dy had 3 O at 2.26 Å and 5 S at 2.89 to 3.09 Å. At a charge of +1 the defect has the localised hole. It is shared by two S, which close from 3.42 to 3.09 Å and hold 36% and 21% of its orbital.", "The competing phases have Sm only as trivalent, so a real phase with another valence could raise the defect's least cost. These energies put the crystal 12 meV per atom above its competing phases of other formulas, which is within the functional's error, so it is taken as level with them, which narrows the chemical potentials' range or fixes them.", "These further numbers aren't settled. The distortion that traps the hole costs 0.61 eV, so that its light would peak at 2.42 eV.", "With the Fermi level at the valence-band top, the formation energy is 2.40 eV at a charge of +2. By these runs that charge is never stable, and in a larger cell the defect may not keep it.", "At a charge of +1 the hole is no deeper than so loose a carrier can come out too deep, so it may not be localised at all. The level (+1/0) lies so near the valence-band top that the charge +1 may not be stable. An electron that might trap itself beside it wasn't sought. Only the nearest neighbours are listed, so longer bonds may be left out. HSE06 often makes so wide a gap too narrow, by a few tenths of an eV or, in the widest, by over 2 eV, so levels may lie further from one edge or both than is given, and one just inside the true gap may be missed. The edges' error also passes into the formation energies of charged states, and of those with a shallow or localised carrier.", "Another form of this crystal is 3 meV per atom lower, so this one may be unstable to a distortion that this supercell can't hold."]}, "run_times": {"this_property": ["Our DFT code, r²SCAN single point (20 atoms, 24 k-points): 19 s on 4 vCPUs (Intel Xeon).", "Our DFT code, HSE06 single point (20 atoms, 24 k-points): 2.0 min on 16 vCPUs (AMD EPYC).", "Our DFT code, r²SCAN single point with band energies (20 atoms, 64 k-points, bands at 4 k-points): 28 s on 4 vCPUs (Intel Xeon).", "Our DFT code, r²SCAN DFPT Γ-point phonons, permittivity and Born charges with their ground state (20 atoms, 40 k-points, 384-point k-mesh for the field's response in a reduced basis): 12 min on 16 vCPUs (AMD EPYC).", "pydefect, finite-size charge corrections, 19 runs: 1 to 5 s each on 4 vCPUs, summing to 44 s.", "Its runs, timed or not, include those on the perfect crystal, and any on an element, but not those behind its hull of competing phases."]}}